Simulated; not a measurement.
{"material": "VIr₃ on ZnO(10-10)", "family": "contacts to zinc oxide and gallium oxide", "design": {"semiconductor": "ZnO", "face": "(10-10)", "contact": "VIr3"}, "name": "VIr₃ on ZnO(10-10)", "semiconductor": "ZnO", "semiconductor_face": "(10-10)", "contact": "VIr3", "contact_structure": "relaxed from COD 1538096", "contact_space_group": "Pm-3m", "spin": "none, so any magnetic order is left out", "terminating_element": null, "segregated_element": null, "method": "Periodic cells of alternating semiconductor and contact, each with two interfaces and its own orientation of the contact, which takes the strain. The learned potential PET-MAD chose each cell's endings and arrangement. Our DFT code then relaxed all but the semiconductor's middle in r²SCAN (PAW, 480 eV). A barrier joins r²SCAN's Fermi level to the bulk's HSE06 band edges through the electrostatic potential in that middle, with spin–orbit coupling in the valence edge. It and the interface energy are means of the cell's two interfaces. The interface energy is against the bulk semiconductor and the strained contact, whose strain energy is the learned potential's, at the chemical potentials given, which are in the middle of any range that is left free, and against the pure element for any added atoms. That with no reservoir has each cell at the potentials that favour it least, of those that the two crystals allow. A relaxation has settled once its forces are under 0.12 eV/Å and the next step promises under 0.03 eV, or once they are under 0.35 eV/Å and two steps have gained under 0.03 eV.", "check_against_measurements": {"summary": "This method failed its comparison with measurements on such contacts. Against published electron barriers of 28 contacts on ZnO and β-Ga₂O₃, it was 0.57 eV off (root mean square), and 0.28 eV too low on average. The difference between two contacts was 0.75 eV off, which is worse than the 0.25 eV of predicting none, as it makes barriers vary with the metal far more than measured ones do. Compounds and interface energies are unchecked. That comparison came before the search was made to favour stoichiometric faces, and a rerun of most of its cases was still worse than predicting none. The calculated gaps of ZnO and β-Ga₂O₃ are only 2.50 and 4.19 eV, against a measured 3.35 (as quoted in Allen's thesis, University of Canterbury, 2008) and 4.88 (as quoted by Mock et al., Physical Review B 96, 245205, 2017), so hole barriers are probably too low. So these values are this method's, and aren't known to be a real contact's.", "properties": {}}, "notes": ["with one cell, the barrier is that of the arrangement found, and another search could give a different one", "every interface is clean and at 0 K; the search lets the outer 3 to 4 Å of each crystal mix, which for a reactive metal can take up most or all of the contact, as that may be only 11 Å thick", "the search is short and can miss the lowest arrangement, and the barriers have no image lowering or band bending", "the k-mesh is shifted to leave out the zone's centre, so states at a band's very edge aren't sampled; a negative barrier means that the Fermi level lies in the band, and its size is rough", "VASP supplied the band edges' small steps from the k-mesh to the true extrema, and the spin–orbit shift", "in choosing the cells, any more or less O than a stoichiometric face has was priced at whichever end of the semiconductor's range of chemical potentials favours it least"], "caution": "Some of these results are doubtful; see the notes after them.", "electron_barrier_eV": -0.09, "hole_barrier_eV": 2.59, "hse06_band_gap_eV": 2.5, "interface_energy_J_per_m2": 2.29, "interface_energy_with_no_reservoir_J_per_m2": 2.58, "values_are": "means over the cells", "cells_without_a_result": 0, "barrier_standard_error_eV": 0.27, "barrier_standard_error_is": "from the 0.27 eV by which such a contact's cells usually scatter", "chemical_potentials_against_the_elements_eV": {"Zn": -1.64, "O": -1.64, "V": -1.07, "Ir": -0.36}, "cells": [{"contact_face": "(111)", "contact_strains_percent": [4.1, -3.0], "area_angstrom2": 50.8, "formula": "Ir31O50V12Zn50", "electron_barrier_eV": -0.09, "hole_barrier_eV": 2.59, "interface_energy_J_per_m2": 2.29, "rough_electron_barriers_at_the_semiconductors_upper_and_lower_faces_from_the_field_in_its_middle_eV": [0.15, -0.32], "k_mesh": [6, 4, 1], "largest_force_eV_per_angstrom": 0.061, "relaxation_settled": true, "thickest_mixed_layer_angstrom": 1.2, "contact_atoms": 43, "contact_atoms_over_3.6_angstrom_from_the_semiconductors": 26, "structure_from_the_learned_potential": {"lattice_angstrom": [[0.0, 5.226, 0.0], [-9.716, 0.0, 0.0], [2.666, 0.579, 36.184]], "species": ["V", "Ir", "V", "Ir", "Ir", "Ir", "Ir", "Ir", "Zn", "Ir", "Zn", "V", "V", "O", "O", "O", "O", "Zn", "O", "Zn", "Zn", "Zn", "Zn", "O", "O", "O", "Zn", "O", "O", "O", "Zn", "Zn", "Zn", "Zn", "O", "Zn", "O", "Zn", "O", "Zn", "O", "Zn", "O", "Zn", "O", "Zn", "O", "Zn", "O", "Zn", "O", "Zn", "O", "Zn", "O", "Zn", "O", "Zn", "O", "Zn", "O", "Zn", "O", "Zn", "O", "Zn", "O", "Zn", "O", "Zn", "O", "Zn", "O", "Zn", "O", "Zn", "O", "Zn", "O", "Zn", "O", "Zn", "Zn", "Zn", "O", "O", "O", "O", "O", "Zn", "Zn", "O", "Zn", "Zn", "Zn", "O", "O", "Zn", "O", "O", "Zn", "O", "O", "Zn", "Zn", "O", "Zn", "Zn", "Zn", "O", "O", "V", "V", "Ir", "Ir", "Ir", "Ir", "Ir", "Ir", "Ir", "Ir", "Ir", "Ir", "Ir", "V", "V", "Ir", "V", "V", "Ir", "Ir", "Ir", "Ir", "Ir", "Ir", "V", "V", "Ir", "Ir", "Ir", "Ir", "Ir", "Ir"], "cartesian_positions_angstrom": [[-9.604, 1.188, -13.467], [-2.331, 2.644, -13.42], [-4.663, 3.808, -13.342], [-4.846, 0.978, -13.463], [-6.89, 2.618, -13.35], [-9.55, 3.816, -13.26], [-2.184, 0.072, -13.086], [-7.398, 0.085, -12.48], [-8.387, 2.383, -11.48], [-4.932, 2.362, -11.333], [-1.406, 3.856, -11.279], [-2.928, 1.2, -10.914], [-7.871, 5.013, -10.203], [-1.816, 2.442, -10.044], [-8.092, 3.26, -9.772], [-3.132, 0.068, -9.578], [-9.376, 0.439, -9.458], [-3.723, 3.346, -9.402], [-6.644, 0.492, -9.216], [-6.199, 2.537, -9.217], [-0.106, 2.312, -9.124], [-3.211, 0.064, -7.511], [-9.684, 5.118, -7.475], [-3.279, 3.289, -7.486], [-0.035, 3.164, -7.421], [-6.469, 3.156, -7.394], [-6.463, 5.121, -7.323], [-1.581, 0.622, -6.621], [-4.823, 0.617, -6.564], [-8.113, 0.564, -6.523], [-1.702, 2.611, -6.53], [-4.821, 2.594, -6.486], [-8.106, 2.538, -6.495], [-4.853, 0.007, -4.642], [-4.857, 3.257, -4.664], [-1.617, 0.015, -4.676], [-1.626, 3.255, -4.692], [-8.101, -0.017, -4.619], [-8.098, 3.235, -4.675], [-6.478, 2.62, -3.74], [-6.478, 0.64, -3.74], [-3.239, 2.62, -3.74], [-3.239, 0.64, -3.74], [0.0, 2.62, -3.74], [0.0, 0.64, -3.74], [-3.239, 0.008, -1.87], [-3.239, 3.253, -1.87], [0.0, 0.008, -1.87], [0.0, 3.253, -1.87], [-6.478, 0.008, -1.87], [-6.478, 3.253, -1.87], [-4.858, 2.62, -0.935], [-4.858, 0.64, -0.935], [-1.619, 2.62, -0.935], [-1.619, 0.64, -0.935], [-8.097, 2.62, -0.935], [-8.097, 0.64, -0.935], [-1.619, 0.008, 0.935], [-1.619, 3.253, 0.935], [-8.097, 0.008, 0.935], [-8.097, 3.253, 0.935], [-4.858, 0.008, 0.935], [-4.858, 3.253, 0.935], [-3.239, 2.62, 1.87], [-3.239, 0.64, 1.87], [0.0, 2.62, 1.87], [0.0, 0.64, 1.87], [-6.478, 2.62, 1.87], [-6.478, 0.64, 1.87], [0.0, 0.008, 3.74], [0.0, 3.253, 3.74], [-6.478, 0.008, 3.74], [-6.478, 3.253, 3.74], [-3.239, 0.008, 3.74], [-3.239, 3.253, 3.74], [-1.618, 2.618, 4.658], [-1.616, 0.636, 4.683], [-8.1, 2.625, 4.664], [-8.099, 0.643, 4.675], [-4.858, 2.617, 4.648], [-4.856, 0.64, 4.661], [-4.843, 5.206, 6.496], [-8.119, 5.227, 6.521], [-1.587, 5.212, 6.53], [-4.858, 3.23, 6.535], [-1.618, 3.231, 6.546], [-8.125, 3.245, 6.558], [-6.467, 0.633, 7.412], [-3.228, 0.596, 7.453], [-6.489, 2.608, 7.427], [-3.24, 2.573, 7.428], [-9.708, 0.62, 7.524], [-0.018, 2.605, 7.492], [-6.451, 5.205, 9.227], [-3.198, 5.111, 9.258], [-6.474, 3.243, 9.323], [-3.274, 3.141, 9.336], [-9.661, 5.242, 9.397], [-0.097, 3.251, 9.39], [-8.003, 0.826, 10.163], [-4.898, 2.45, 10.194], [-1.619, 0.528, 10.266], [-4.828, 0.467, 10.233], [-8.129, 2.796, 10.254], [-1.679, 2.544, 10.292], [-8.314, 3.902, 11.901], [-7.413, 0.66, 11.976], [-4.666, 4.913, 12.014], [-1.895, 0.235, 12.14], [-4.893, 2.863, 12.124], [-2.205, 2.398, 12.229], [-3.666, 2.086, 13.424], [-8.373, 4.118, 13.596], [-1.217, 2.875, 14.011], [-5.918, 0.525, 14.067], [-5.829, 3.134, 14.129], [-3.308, 4.657, 14.166], [-8.223, 1.729, 14.19], [-0.705, 0.197, 14.332], [-9.277, 3.251, 16.132], [-4.237, 3.146, 16.241], [-6.722, 4.407, 16.255], [-4.364, 0.539, 16.307], [-1.859, 1.768, 16.292], [-6.68, 1.822, 16.237], [-1.908, 4.374, 16.299], [-9.009, 0.66, 16.467], [-5.185, 4.423, 18.339], [-0.394, 1.845, 18.391], [-5.112, 1.829, 18.511], [-0.239, 4.417, 18.487], [-7.576, 3.092, 18.448], [-2.695, 0.517, 18.47], [-7.462, 0.463, 18.566], [-2.725, 3.132, 18.496], [-3.594, 1.884, 20.636], [-8.392, 4.438, 20.703], [-3.526, 4.499, 20.683], [-8.407, 1.833, 20.682], [-5.938, 0.528, 20.776], [-1.172, 3.072, 20.654], [-5.943, 3.152, 20.712], [-0.986, 0.464, 20.656]]}, "structure_relaxed_in_r2scan": {"lattice_angstrom": [[0.0, 5.226, 0.0], [-9.716, 0.0, 0.0], [2.734, 0.569, 36.163]], "species": ["V", "Ir", "V", "Ir", "Ir", "Ir", "Ir", "Ir", "Zn", "Ir", "Zn", "V", "V", "O", "O", "O", "O", "Zn", "O", "Zn", "Zn", "Zn", "Zn", "O", "O", "O", "Zn", "O", "O", "O", "Zn", "Zn", "Zn", "Zn", "O", "Zn", "O", "Zn", "O", "Zn", "O", "Zn", "O", "Zn", "O", "Zn", "O", "Zn", "O", "Zn", "O", "Zn", "O", "Zn", "O", "Zn", "O", "Zn", "O", "Zn", "O", "Zn", "O", "Zn", "O", "Zn", "O", "Zn", "O", "Zn", "O", "Zn", "O", "Zn", "O", "Zn", "O", "Zn", "O", "Zn", "O", "Zn", "Zn", "Zn", "O", "O", "O", "O", "O", "Zn", "Zn", "O", "Zn", "Zn", "Zn", "O", "O", "Zn", "O", "O", "Zn", "O", "O", "Zn", "Zn", "O", "Zn", "Zn", "Zn", "O", "O", "V", "V", "Ir", "Ir", "Ir", "Ir", "Ir", "Ir", "Ir", "Ir", "Ir", "Ir", "Ir", "V", "V", "Ir", "V", "V", "Ir", "Ir", "Ir", "Ir", "Ir", "Ir", "V", "V", "Ir", "Ir", "Ir", "Ir", "Ir", "Ir"], "cartesian_positions_angstrom": [[-9.661, 1.211, -13.456], [-2.45, 2.69, -13.386], [-4.772, 3.867, -13.383], [-4.869, 1.054, -13.434], [-6.938, 2.663, -13.333], [-9.612, 3.807, -13.265], [-2.235, 0.129, -13.06], [-7.485, 0.09, -12.546], [-8.434, 2.384, -11.473], [-4.824, 2.443, -11.35], [-1.417, 3.883, -11.277], [-2.891, 1.203, -10.882], [-7.896, 5.019, -10.256], [-1.768, 2.437, -10.037], [-8.078, 3.271, -9.779], [-3.138, 0.071, -9.54], [-9.376, 0.462, -9.456], [-3.696, 3.343, -9.362], [-6.636, 0.497, -9.289], [-6.171, 2.536, -9.28], [-0.074, 2.336, -9.107], [-3.199, 0.085, -7.51], [-9.665, 5.134, -7.503], [-3.26, 3.308, -7.435], [-0.015, 3.183, -7.399], [-6.458, 3.164, -7.42], [-6.454, 5.131, -7.408], [-1.561, 0.635, -6.611], [-4.828, 0.624, -6.571], [-8.09, 0.576, -6.535], [-1.678, 2.622, -6.519], [-4.829, 2.606, -6.494], [-8.074, 2.551, -6.506], [-4.854, 0.008, -4.668], [-4.858, 3.258, -4.651], [-1.615, 0.017, -4.69], [-1.624, 3.262, -4.668], [-8.1, -0.012, -4.646], [-8.098, 3.237, -4.666], [-6.478, 2.62, -3.74], [-6.478, 0.64, -3.74], [-3.239, 2.62, -3.74], [-3.239, 0.64, -3.74], [0.0, 2.62, -3.74], [0.0, 0.64, -3.74], [-3.239, 0.008, -1.87], [-3.239, 3.253, -1.87], [0.0, 0.008, -1.87], [0.0, 3.253, -1.87], [-6.478, 0.008, -1.87], [-6.478, 3.253, -1.87], [-4.858, 2.62, -0.935], [-4.858, 0.64, -0.935], [-1.619, 2.62, -0.935], [-1.619, 0.64, -0.935], [-8.097, 2.62, -0.935], [-8.097, 0.64, -0.935], [-1.619, 0.008, 0.935], [-1.619, 3.253, 0.935], [-8.097, 0.008, 0.935], [-8.097, 3.253, 0.935], [-4.858, 0.008, 0.935], [-4.858, 3.253, 0.935], [-3.239, 2.62, 1.87], [-3.239, 0.64, 1.87], [0.0, 2.62, 1.87], [0.0, 0.64, 1.87], [-6.478, 2.62, 1.87], [-6.478, 0.64, 1.87], [0.0, 0.008, 3.74], [0.0, 3.253, 3.74], [-6.478, 0.008, 3.74], [-6.478, 3.253, 3.74], [-3.239, 0.008, 3.74], [-3.239, 3.253, 3.74], [-1.618, 2.614, 4.668], [-1.615, 0.632, 4.679], [-8.1, 2.622, 4.677], [-8.099, 0.64, 4.672], [-4.858, 2.614, 4.658], [-4.855, 0.638, 4.655], [-4.832, 5.202, 6.503], [-8.113, 5.225, 6.533], [-1.574, 5.208, 6.54], [-4.851, 3.227, 6.535], [-1.612, 3.228, 6.544], [-8.119, 3.242, 6.562], [-6.458, 0.63, 7.402], [-3.216, 0.591, 7.445], [-6.481, 2.604, 7.448], [-3.232, 2.568, 7.45], [-9.7, 0.619, 7.524], [-0.015, 2.6, 7.512], [-6.43, 5.21, 9.234], [-3.178, 5.112, 9.271], [-6.456, 3.246, 9.325], [-3.26, 3.141, 9.338], [-9.646, 5.245, 9.426], [-0.096, 3.254, 9.39], [-7.982, 0.839, 10.158], [-4.88, 2.451, 10.234], [-1.605, 0.525, 10.276], [-4.806, 0.473, 10.213], [-8.122, 2.802, 10.26], [-1.672, 2.543, 10.328], [-8.29, 3.909, 11.89], [-7.359, 0.66, 11.967], [-4.684, 4.918, 12.025], [-1.926, 0.231, 12.164], [-4.882, 2.866, 12.137], [-2.24, 2.37, 12.231], [-3.705, 2.111, 13.457], [-8.325, 4.122, 13.585], [-1.207, 2.832, 13.977], [-5.933, 0.521, 14.068], [-5.894, 3.126, 14.187], [-3.314, 4.644, 14.18], [-8.239, 1.717, 14.187], [-0.7, 0.139, 14.346], [-9.292, 3.316, 16.069], [-4.242, 3.15, 16.244], [-6.715, 4.457, 16.298], [-4.351, 0.54, 16.325], [-1.848, 1.811, 16.319], [-6.707, 1.858, 16.24], [-1.981, 4.412, 16.298], [-9.017, 0.705, 16.468], [-5.221, 4.462, 18.364], [-0.404, 1.829, 18.407], [-5.117, 1.86, 18.502], [-0.219, 4.426, 18.479], [-7.545, 3.141, 18.475], [-2.676, 0.525, 18.457], [-7.51, 0.512, 18.578], [-2.703, 3.133, 18.476], [-3.592, 1.872, 20.701], [-8.422, 4.462, 20.713], [-3.555, 4.504, 20.629], [-8.42, 1.877, 20.702], [-5.925, 0.552, 20.764], [-1.176, 3.132, 20.643], [-5.95, 3.165, 20.692], [-1.041, 0.514, 20.627]]}}], "notes_on_the_results": {"notes": ["at electron barriers under 0.37 eV the Fermi level is inside r²SCAN's own conduction band, whose electrons may hold the barrier up", "the search could add or remove atoms at the chemical potentials given, as if from a reservoir, and the interface energy includes what that gained; had the two crystals been their only source, with pure elements left over, the same cells would give 2.58 J/m², or less if those elements reacted in turn"]}, "run_times": ["structure search with the learned potential PET-MAD (143 atoms): 1,315 s on 16 vCPUs (AMD EPYC).", "r²SCAN relaxation in our DFT code (143 atoms): 320 s on 16 vCPUs (Intel Xeon).", "r²SCAN single point in our DFT code (143 atoms): 779 s on 16 vCPUs (AMD EPYC)."]}